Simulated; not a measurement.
{"formula": "Nb2NiPt9", "space_group": "P4/mmm", "property": "electric field gradients and quadrupole couplings", "method": {"name": "r²SCAN", "program": "our DFT code", "known_error": "These runs use our DFT code's usual PAW data, as the ground state did."}, "notes": ["The gradients are for atoms at rest. Vzz is the tensor's principal value of largest size. A coupling is the size of eQVzz/h, for the isotope's tabulated quadrupole moment Q (Stone, IAEA, INDC(NDS)-0833, 2021). A site's number counts its element's sites in the structure's order.", "Spin–orbit coupling is left out, which can move the gradients at and beside Pt. In our tests it moved some heavy elements' by next to nothing, and Bi's in Bi₂Se₃ by over half.", "The remaining notes are on the crystal's structure and ground state.", "r²SCAN can give a metal moments that are too large, or that the real one lacks, and can choose the wrong order."], "caution": "Some of these results are doubtful; see the notes after them.", "structure": {"cell": {"a": 3.948, "c": 11.748}, "sites": [["Nb", "2g", 0, 0, 0.3228], ["Ni", "1a", 0, 0, 0], ["Pt", "1c", 0.5, 0.5, 0], ["Pt", "2e", 0, 0.5, 0.5], ["Pt", "2h", 0.5, 0.5, 0.3342], ["Pt", "4i", 0, 0.5, 0.1663]], "relaxed_in": "r²SCAN", "starting_structure": "a calculated one from the Alexandria database"}, "values": {"sites": {"Nb": {"Vzz_1e21_V_per_m2": -0.03}, "Ni": {"Vzz_1e21_V_per_m2": -11.6, "asymmetry": 0.02, "isotope": "61Ni", "quadrupole_coupling_size_MHz": 45.5, "highest_NQR_line_MHz": 22.7}, "Pt1": {"Vzz_1e21_V_per_m2": -7.77, "asymmetry": 0.02, "Vzz_axis": "along c"}, "Pt2": {"Vzz_1e21_V_per_m2": -6.48, "asymmetry": 0.07, "Vzz_axis": "at right angles to c"}, "Pt3": {"Vzz_1e21_V_per_m2": -6.47, "asymmetry": 0.03, "Vzz_axis": "along c"}, "Pt4": {"Vzz_1e21_V_per_m2": -6.9, "asymmetry": 0.09, "Vzz_axis": "at right angles to c"}}}, "ground_state": {"method": "r²SCAN", "program": "our DFT code", "energy_above_hull_meV_per_atom": 12, "magnetic_order": "antiferromagnetic"}, "notes_on_the_results": {"notes": ["By Löwdin's projections in our DFT code, Pt1's d orbitals hold 9.04 electrons, and dxy + dx²−y² − (dxz + dyz)/2 − dz² is +0.05, with z along the axis of Vzz; Pt2's d orbitals hold 8.95 electrons, and dxy + dx²−y² − (dxz + dyz)/2 − dz² is −0.01, with z along the axis of Vzz; Pt4's d orbitals hold 8.94 electrons, and dxy + dx²−y² − (dxz + dyz)/2 − dz² is −0.01, with z along the axis of Vzz. These counts move charge from anions to cations, so they compare only between sites with like neighbours, and to about 0.03 electron. A positive imbalance makes Vzz more positive, but uneven p orbitals, which aren't counted, often outweigh it.", "The gradient at Pt1, Pt2, Pt3 and Pt4 is what is left of large parts that cancel.", "The gradient at Ni is less sure than the known error says. In our repeats of gradients over 0.3 × 10²¹ V/m² that passed our other checks, our DFT code's and VASP's sizes differed by over a quarter at 17 of 48 sites of Ni, against 4% of the sites of most other elements.", "At Nb and Ni, a coarser mesh of k-points may change the gradient by up to a quarter, or by 0.04 × 10²¹ V/m² where it is small.", "We haven't compared a gradient at Pt1, Pt2, Pt3 and Pt4 with measurement, so the known error doesn't cover it.", "At Nb the asymmetry comes out as 0.95, and 93Nb's coupling and highest NQR line as 0.267 and 0.041 MHz. Only Vzz is given as a value, and it shows only that the gradient is near zero, since in a metal so small a one may be mostly the k-mesh's noise.", "The gradients are those of the magnetic state, whose order, uneven filling of the orbitals or slight distortion can give a site a gradient or an asymmetry that the structure's symmetry forbids. Where it makes a site's atoms differ, the largest is given. Vzz runs from −6.48 to −6.22 at Pt2 and from −6.90 to −6.59 at Pt4. An NQR line leaves out the hyperfine field of that order, which would split it.", "Where the asymmetry is near 1, Vzz's sign and axis say little."]}, "run_times": {"this_property": ["Our DFT code, r²SCAN single point with electric field gradients (24 atoms, 528 k-points, spin-polarised): 4.3 min on 16 vCPUs (Intel Xeon).", "Our DFT code, r²SCAN single point with electric field gradients on a coarser k-mesh as a check (24 atoms, 270 k-points, spin-polarised): 2.6 min on 16 vCPUs (Intel Xeon).", "Our DFT code, r²SCAN single point (24 atoms, 270 k-points, spin-polarised): 72 s on 16 vCPUs (AMD EPYC).", "Together these used 2.2 vCPU-hours."]}}